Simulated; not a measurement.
{"formula": "Y2Au2Si3", "space_group": "Cmcm", "property": "plasma frequency and Fermi velocity", "method": {"name": "r²SCAN", "program": "The DFT code and BoltzTraP2 26.3.1", "known_error": "In our tests on 28 metals, its plasma frequencies missed the measured ones by 13% in the median and were mostly too high, most of all in the magnets Fe and FeSn, at 1.7 and 2.6 times the measured."}, "notes": ["BoltzTraP2 interpolated the bands from 941 irreducible k-points. The sums over the Fermi surface are at 300 K, without spin–orbit coupling. The plasma frequency is Drude's, unscreened. All electrons are taken to have one mean free path λ, which isn't calculated. Correlations that make electrons heavier are left out."], "values": {"plasma_frequency_eV": 2.85, "rms_fermi_velocity_1e5_m_per_s": 4.75, "resistivity_times_mean_free_path_1e-16_ohm_m2": 31.1, "lowest_plasma_frequency_eV": 2.0, "highest_plasma_frequency_eV": 3.36, "resistivity_times_mean_free_path_along_best_axis_1e-16_ohm_m2": 24.2, "resistivity_times_mean_free_path_along_worst_axis_1e-16_ohm_m2": 57.6}, "structure": {"cell": {"a": 4.279, "b": 18.066, "c": 6.897}, "sites": [["Y", "4c", 0, 0.0506, 0.25], ["Y", "4c", 0, 0.8472, 0.25], ["Au", "8f", 0, 0.3156, 0.549], ["Si", "4c", 0, 0.2233, 0.25], ["Si", "8f", 0, 0.4434, 0.0773]], "relaxed_in": "r²SCAN", "starting_structure": "a calculated one from the Alexandria database"}, "ground_state": {"method": "r²SCAN", "program": "dft", "energy_above_hull_meV_per_atom": 61, "magnetic_order": "none"}, "notes_on_the_results": {"notes": ["The plasma frequency is 3.36 eV along a, 3.02 along c and 2.00 along b, with a root mean square of 2.85. On their own k-mesh, these sums have 0.26 states per eV and atom at the Fermi level.", "The resistivity times λ is 24.2 × 10⁻¹⁶ Ω m² along a, 26.5 along c and 57.6 along b, with a harmonic mean of 31.1."]}, "run_times": {"this_property": ["r²SCAN single point with band energies, 7 runs (14 atoms, 162 k-points): from 10 s (bands at 80 k-points) to 34 s (bands at 941 k-points) on 16 vCPUs (AMD EPYC), summing to 2.3 min.", "BoltzTraP2, band interpolation and Boltzmann transport, 4 runs (14 atoms): from 3 s (4 bands, 80 irreducible k-points) to 8 s (5 bands, 941 irreducible k-points) on 4 vCPUs (AMD EPYC), summing to 20 s.", "Together these used 39 vCPU-minutes."]}}